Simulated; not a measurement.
{"material": "amorphous Ge₃₇Ti₂₈Al₂₄Si₁₁ oxide", "family": "optical oxide films and glasses", "design": {"base": "Ge", "second": "Ti", "second_percent": 28, "third": "Si", "third_percent": 11, "fourth": "Al", "fourth_percent": 24}, "nominal_atomic_percent": {"Al": 8.33, "Ge": 12.85, "O": 65.28, "Si": 3.82, "Ti": 9.72}, "method": "One cell of this glass, which learned potentials quenched from the melt and DFT then relaxed. One cell's values scatter about the glass's. Springs kept the hot anions from pairing. So fast a quench leaves more disorder than a real glass has, and the composition may really crystallise or unmix. VASP then calculated the cells in r²SCAN+rVV10 at one k-point, without spin. A cell counts as relaxed if no force is over 0.15 eV/Å. A learned potential proposes how the ions follow a strain or a field, and directions in which it slides are pinned. That can leave one cell's modulus a fifth too high. The moduli are Voigt's averages, an upper bound. Neighbours are counted within 1.32 times the cation's usual distance to its three nearest anions, and their means are over the cations. The mean bond length averages each kind of bond's median. The formation energy is from the elements' crystals and molecules, whose runs had their own cutoff and k-meshes, with no correction. The electrons' responses are plain r²SCAN's. The spectrum is of independent electrons on a finer mesh, with the empty bands raised by HSE06's shift. Tauc's line is fitted where α is 30,000 to 200,000 per cm, and no gap is given where it ends well below the cells' lowest transitions. The index is at 633 nm, from ε∞ in a finite field, with that spectrum's dispersion.", "check_against_measurements": {"summary": "Against measurements on dense films and bulk glasses of oxides and oxynitrides, this method's mean error, and its root-mean-square error in a change, were: density 1% low and 5% (45 cases); Young's modulus 18% low and 21% (29 cases); index 1% high and 3% (34 cases); dielectric constant κ 3% low and 37% (76 cases); Tauc gap 13% low and 23% (31 cases, and 1 with no value). Over amorphous materials of all sorts, they were 1% high and 2% for 50 bond lengths, and 1% high and 13% for 53 coordination numbers. No formation energy or thermal conductivity was compared.", "properties": {"density": {"bar": "met", "least_change_taken_as_resolved": "12%"}, "Young's modulus": {"bar": "missed, with an error in a change of 21% (23% among films), against a bar of 11% and 64% for predicting no change", "least_change_taken_as_resolved": "26%"}, "refractive index": {"bar": "missed, with an error in a change of 4.1% among films, against a bar of 3.5% and 19% for predicting no change", "least_change_taken_as_resolved": "7%"}, "dielectric constant κ": {"bar": "missed, with an error in a change of 37% (45% among films), against a bar of 15% and 90% for predicting no change", "least_change_taken_as_resolved": "57%"}, "Tauc gap": {"bar": "missed, with an error in a change of 23%, against a bar of 9% and 39% for predicting no change", "least_change_taken_as_resolved": "26%"}, "mean bond length": {"bar": "missed, with an error in a change of 2.7% among films, against a bar of 2% and 22% for predicting no change", "least_change_taken_as_resolved": "4%"}, "mean coordination number": {"bar": "missed, with an error in a change of 13% (15% among films), against a bar of 10% and 69% for predicting no change", "least_change_taken_as_resolved": "17%"}}}, "atoms_in_the_cell": {"Al": 8, "Ge": 13, "O": 66, "Si": 4, "Ti": 10}, "density_g_per_cm3": 3.705, "youngs_modulus_gpa": 92.532, "mean_coordination": 4.686, "mean_bond_length_angstrom": 1.81, "formation_energy_ev_per_atom": -2.634, "bulk_modulus_gpa": 69.068, "shear_modulus_gpa": 36.238, "failures": [], "structure_from_the_learned_potential": {"cubic_cell_side_angstrom": 10.853, "positions_angstrom": {"Al": [[8.402, 0.915, 0.305], [9.776, 2.812, 2.63], [1.46, 4.59, 1.737], [10.691, 9.785, 6.694], [8.205, 3.299, 5.554], [5.639, 9.746, 7.513], [4.651, 4.527, 1.186], [1.253, 4.238, 4.484]], "Ge": [[6.858, 8.218, 9.903], [8.381, 8.81, 2.856], [3.088, 2.343, 10.833], [5.864, 7.48, 1.814], [7.152, 4.657, 3.058], [0.861, 3.636, 9.322], [0.503, 6.419, 10.616], [8.015, 0.688, 4.142], [0.952, 0.833, 4.345], [2.86, 10.022, 10.178], [2.909, 10.283, 6.04], [3.394, 6.541, 3.352], [3.304, 2.475, 5.528]], "O": [[6.895, 8.69, 6.943], [0.667, 4.749, 7.991], [6.677, 0.716, 0.688], [2.915, 1.101, 6.595], [7.383, 2.38, 6.856], [2.481, 2.965, 9.292], [4.41, 9.518, 6.276], [0.159, 5.216, 5.432], [10.094, 10.604, 8.165], [10.714, 0.206, 5.477], [7.349, 8.59, 1.47], [9.953, 8.069, 2.884], [6.466, 1.315, 3.635], [2.302, 7.924, 3.205], [6.966, 6.31, 2.542], [0.101, 1.247, 2.899], [5.666, 2.827, 8.849], [1.158, 10.492, 10.199], [9.45, 3.659, 6.757], [1.142, 9.965, 2.042], [9.743, 6.086, 9.991], [8.639, 8.403, 9.401], [7.996, 4.09, 9.063], [5.218, 5.306, 7.609], [5.464, 4.933, 10.567], [4.922, 2.828, 6.235], [2.994, 3.917, 1.059], [4.81, 2.397, 0.498], [8.919, 2.217, 4.295], [4.416, 6.323, 4.744], [8.667, 10.575, 2.854], [1.036, 6.313, 1.487], [3.225, 9.041, 8.799], [9.617, 1.897, 1.09], [9.592, 10.471, 0.191], [0.339, 3.849, 2.899], [2.341, 5.118, 3.343], [3.218, 9.09, 0.741], [4.828, 8.514, 2.837], [9.358, 6.215, 7.402], [4.37, 6.185, 1.9], [2.773, 6.733, 6.939], [5.619, 7.548, 0.067], [1.694, 1.685, 0.813], [0.147, 8.172, 0.24], [2.778, 4.185, 5.795], [3.9, 2.294, 3.865], [0.201, 8.21, 8.408], [4.16, 0.311, 2.187], [2.431, 10.601, 4.301], [1.496, 2.446, 4.865], [7.531, 8.437, 4.329], [0.678, 4.495, 10.849], [1.591, 9.331, 6.687], [8.489, 3.953, 2.269], [5.682, 3.801, 2.444], [9.462, 8.714, 6.119], [7.277, 4.507, 4.785], [7.236, 6.584, 9.041], [7.814, 1.377, 9.51], [10.412, 2.497, 9.131], [6.041, 9.641, 9.304], [3.813, 0.656, 10.059], [5.625, 0.638, 7.821], [1.921, 6.646, 9.612], [7.764, 10.711, 5.626]], "Si": [[10.371, 5.029, 6.875], [7.946, 9.053, 5.792], [5.828, 2.155, 7.348], [8.892, 6.801, 8.839]], "Ti": [[6.22, 4.787, 9.037], [10.384, 9.58, 9.558], [0.664, 8.158, 2.035], [3.948, 5.564, 6.332], [8.733, 2.638, 8.448], [5.097, 1.834, 2.632], [3.36, 9.604, 2.483], [1.996, 7.796, 8.184], [0.317, 0.548, 1.091], [5.813, 1.114, 10.018]]}}, "structure_relaxed_by_dft": {"cubic_cell_side_angstrom": 10.795, "positions_angstrom": {"Al": [[8.381, 0.913, 0.27], [9.691, 2.809, 2.593], [1.43, 4.555, 1.755], [10.645, 9.612, 6.612], [8.152, 3.305, 5.507], [5.667, 9.678, 7.494], [4.617, 4.429, 1.199], [1.192, 4.216, 4.504]], "Ge": [[6.884, 8.277, 10.099], [8.283, 8.757, 2.699], [3.092, 2.326, 10.786], [5.659, 7.376, 1.725], [7.111, 4.698, 3.027], [0.87, 3.612, 9.269], [0.552, 6.387, 10.559], [7.949, 0.662, 4.105], [0.924, 0.797, 4.299], [2.856, 9.959, 10.128], [2.933, 10.201, 6.001], [3.337, 6.471, 3.396], [3.212, 2.463, 5.558]], "O": [[6.88, 8.592, 6.883], [0.638, 4.765, 7.975], [6.673, 0.713, 0.673], [2.884, 1.063, 6.61], [7.318, 2.396, 6.794], [2.503, 2.963, 9.232], [4.452, 9.463, 6.223], [0.125, 5.26, 5.416], [10.052, 10.522, 8.041], [10.626, 0.074, 5.368], [7.3, 8.533, 1.219], [9.842, 7.997, 2.738], [6.378, 1.303, 3.682], [2.29, 7.889, 3.243], [6.917, 6.342, 2.429], [0.056, 1.245, 2.869], [5.662, 2.802, 8.853], [1.167, 10.47, 10.104], [9.404, 3.646, 6.707], [1.123, 9.931, 2.071], [9.712, 6.091, 9.993], [8.629, 8.408, 9.365], [8.013, 4.06, 9.037], [5.272, 5.28, 7.618], [5.491, 4.927, 10.598], [4.825, 2.891, 6.272], [2.946, 3.893, 1.072], [4.794, 2.43, 0.569], [8.841, 2.209, 4.247], [4.437, 6.22, 4.732], [8.527, 10.53, 2.735], [1.084, 6.289, 1.488], [3.256, 9.007, 8.73], [9.578, 1.92, 1.037], [9.572, 10.419, 0.171], [0.292, 3.84, 2.913], [2.298, 5.058, 3.369], [3.147, 9.024, 0.769], [4.829, 8.503, 2.817], [9.242, 6.189, 7.416], [4.274, 6.116, 1.906], [2.835, 6.654, 6.887], [5.408, 7.59, 0.003], [1.705, 1.664, 0.834], [0.244, 8.163, 0.205], [2.687, 4.171, 5.818], [3.808, 2.288, 3.89], [0.244, 8.165, 8.311], [4.131, 0.332, 2.15], [2.455, 10.56, 4.259], [1.41, 2.412, 4.894], [7.452, 8.406, 4.195], [0.662, 4.454, 0.01], [1.62, 9.204, 6.585], [8.411, 3.954, 2.207], [5.623, 3.813, 2.526], [9.418, 8.554, 5.998], [7.288, 4.573, 4.756], [7.206, 6.582, 9.188], [7.81, 1.336, 9.415], [10.396, 2.435, 9.046], [6.105, 9.686, 9.314], [3.819, 0.654, 10.033], [5.599, 0.636, 7.754], [1.972, 6.599, 9.547], [7.755, 10.609, 5.589]], "Si": [[10.279, 5.044, 6.857], [7.904, 8.939, 5.697], [5.781, 2.174, 7.33], [8.825, 6.796, 8.86]], "Ti": [[6.254, 4.799, 9.067], [10.349, 9.537, 9.456], [0.678, 8.131, 2.013], [3.994, 5.447, 6.327], [8.715, 2.607, 8.379], [5.025, 1.857, 2.672], [3.343, 9.578, 2.5], [2.048, 7.73, 8.113], [0.309, 0.556, 1.071], [5.817, 1.04, 9.935]]}}, "run_times": ["melt and quench on the learned potential PET-MAD-S 1.6 (with VASP's single points, to correct its pressure), 6 runs (98 to 103 atoms): 4,413 to 7,208 s each on 4 vCPUs (AMD EPYC, Intel Xeon).", "r²SCAN+rVV10 relaxation in VASP, 6 runs (98 to 103 atoms): 568 to 3,091 s each on 16 vCPUs (AMD EPYC, Intel Xeon).", "r²SCAN response to a field in VASP, 4 runs (98 to 103 atoms): 1,220 to 2,382 s each on 16 vCPUs (AMD EPYC, Intel Xeon).", "r²SCAN+rVV10 force constants in VASP, 4 runs (98 to 103 atoms): 958 to 1,509 s each on 16 vCPUs (AMD EPYC, Intel Xeon).", "r²SCAN+rVV10 elastic constants in VASP, 6 runs (98 to 103 atoms): 1,723 to 3,247 s each on 16 vCPUs (AMD EPYC, Intel Xeon).", "HSE06 levels in VASP, 4 runs (98 to 103 atoms): 237 to 307 s each on 16 vCPUs (AMD EPYC).", "r²SCAN optical spectrum in VASP, 4 runs (98 to 103 atoms): 677 to 1,029 s each on 16 vCPUs (AMD EPYC, Intel Xeon).", "r²SCAN response to a field in VASP (again, by damped steps, as the Born charges had missed their sum rule) (103 atoms): 2,411 s on 16 vCPUs (AMD EPYC)."]}